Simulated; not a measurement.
{"formula": "CaMg6MnO8", "space_group": "P4/mmm", "property": "orbital make-up of the electronic states", "method": {"name": "r²SCAN+U (U = 1.7 eV on Mn), with Löwdin's projections of the states", "program": "our DFT code", "known_error": "In our tests on eleven compounds of Cr to Ni, VASP's U, which acts on other orbitals than our DFT code's, gave the d states 1 to 9 points more of the valence edge, in one made the lowest empty state another band's, and moved the d states' centre up by up to 0.4 eV and the anion's p down by up to 0.6 in the five where those were compared, while another choice of orbitals often changes a share by 10 to 60% of itself."}, "notes": ["Our DFT code projects the states on free atoms' orbitals, made orthogonal by Löwdin's method, and our own script averages over energy, so counts and shares are approximate.", "A shell's centre is the mean energy of the middle 80% of its filled states, over all its element's atoms, and its marks are the means around their 10% and 90% points. Its count includes its share of the bonds, so a formally empty shell has one too.", "What a shell has below the lowest energy that is counted, as in the 2s bands of N, O and F, is left out, so its count can be short.", "Energies are from the valence-band top, and states are counted down to −12 eV. A shell may have gaps between its marks, so its centre is a mean and needn't be a level. Weight in a distant band can pull a mark far out, and the centre too.", "The U lowers the filled states of the shell that it acts on and raises the empty ones, so these figures depend on its size.", "The shares of the highest filled and the lowest empty state are means over any states that are degenerate with them. Those within 0.3 eV can differ, since a flatter band nearby can outweigh that state.", "The empty d shell of Ca is projected on for the shares, and not for the counts.", "The d shell of Ca is wide enough to take in part of the neighbours' states, so its weight in the filled states can be too high.", "The remaining notes are on the crystal's structure and ground state.", "In our tests on oxides of divalent Mn or Ni, the gap in r²SCAN with a U was mostly too narrow, by up to 1.8 eV.", "r²SCAN+U can choose the wrong magnetic order, or give one to a crystal that really has none."], "caution": "Some of these results are doubtful; see the notes after them.", "structure": {"cell": {"a": 4.354, "c": 8.642}, "sites": [["Ca", "1a", 0, 0, 0], ["Mg", "1c", 0.5, 0.5, 0], ["Mg", "1d", 0.5, 0.5, 0.5], ["Mg", "4i", 0, 0.5, 0.2548], ["Mn", "1b", 0, 0, 0.5], ["O", "2e", 0, 0.5, 0.5], ["O", "2f", 0, 0.5, 0], ["O", "2g", 0, 0, 0.2577], ["O", "2h", 0.5, 0.5, 0.2512]], "relaxed_in": "r²SCAN+U (U = 1.7 eV on Mn)", "starting_structure": "a calculated one from the Materials Project"}, "values": {"filled_shells": {"Mn 3d": {"electrons_per_atom": 5.2, "centre_eV": -2.78, "lower_mark_eV": -5.7, "upper_mark_eV": -0.4}, "O 2p": {"electrons_per_atom": 5.5, "centre_eV": -4.3, "lower_mark_eV": -6.1, "upper_mark_eV": -3.0}}, "shares_within_0.3_eV_of_the_valence_band_top_percent": {"Mn 3d": 56, "O 2p": 38, "Ca 3d": 1, "the rest": 5}, "shares_within_0.3_eV_of_the_conduction_band_bottom_percent": {"O 2p": 3, "the rest": 96}, "shares_of_the_highest_filled_state_percent": {"Mn 3d": 53, "O 2p": 43, "the rest": 4}, "shares_of_the_lowest_empty_state_percent": {"the rest": 99}}, "ground_state": {"method": "r²SCAN+U", "program": "our DFT code", "energy_above_hull_meV_per_atom": 94, "magnetic_order": "antiferromagnetic"}, "notes_on_the_results": {"notes": ["The rest of the states lies in shells that aren't named, such as most elements' outer s, or in no orbital, as between the atoms. At the conduction-band bottom it is so large that the named shells are a poor description. Most metals' empty p shells aren't projected on, so their neighbours' counts and shares take in part of that weight.", "The remaining notes are on the crystal's structure and ground state.", "Another structure of this formula, one from the Materials Project in space group P4/mmm too but with its atoms arranged differently, lies 19 meV per atom below the crystal."]}, "run_times": {"this_property": ["Our DFT code, r²SCAN+U single point with density of states, 2 runs (32 atoms, 48 k-points, 567-point k-mesh for the density of states, spin-polarised): 75 to 87 s each on 16 vCPUs (Intel Xeon).", "Of these, the runs added for the analysis of the shells (methods run: r²SCAN+U) used 23 vCPU-minutes.", "Of these, the runs added for the analysis of the band edges (methods run: r²SCAN+U) used 20 vCPU-minutes.", "A calculation may also rest on runs that weren't added for it."]}}